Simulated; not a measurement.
{"formula": "Sc4SiN3", "space_group": "P6_3/mmc", "property": "relaxed structure and formation energy", "method": {"name": "r²SCAN", "program": "dft", "known_error": "On compounds other than oxides and halides in our tests, it missed measured formation enthalpies by 0.06 eV per atom and volumes by 1.6% on average. Its competing phases and elements may have used one too. Put on one zero, their energies agreed within 0.13 meV per atom in nine of ten, but about one magnetic run in fifty ended in another state."}, "notes": ["A learned potential took the relaxation's first steps, and DFT finished it. No distortion of lower symmetry was looked for, except any that an order of spins or orbitals brings, so the crystal may be unstable against one.", "The hull is built from a list of measured and predicted phases of these elements, in the same method. Most of those were relaxed by a learned potential and then loosely by DFT, which in a few left the potential's cell as it was.", "In our tests the cohesive energies of 22 transition metals missed by 0.4 eV per atom on average, and a compound carries its elements' errors in proportion.", "The states at the Fermi level are averaged over about 0.1 eV.", "A label such as Sc1 counts that element's sites, in the structure's order.", "The formation energy is relative to hcp Sc (ferromagnetic in r²SCAN, unlike the real metal; the moments lower it by about 40 meV per atom), diamond Si and N₂ molecules.", "Our list of phases has no other structure of this formula, so none was compared."], "values": {"formation_energy_eV_per_atom": -1.782, "energy_above_hull_meV_per_atom": 70, "cohesive_energy_eV_per_atom": 6.18, "band_gap_eV": 0.0, "states_at_fermi_level_per_eV_per_atom": 0.14, "unenhanced_sommerfeld_coefficient_mJ_per_K2_per_mol_of_atoms": 0.33, "density_g_per_cm3": 3.93, "volume_Å3_per_atom": 13.19, "magnetic_order": "none", "dimensions_of_bonding": 3, "is_polar": false, "nearest_neighbours_Å": {"Sc–N": 2.18, "Sc–Si": 2.84}, "neighbours": {"Sc1": "3 N at 2.18 Å, 3 Si at 2.84 Å and 9 Sc (3 at 3.13 and 6 at 3.20 Å)", "Sc2": "6 N (3 at 2.24 and 3 at 2.30 Å) and 12 Sc (6 at 3.13 and 6 at 3.20 Å) [ScN₆ octahedron]", "Si": "6 Sc at 2.84 Å", "N1": "6 Sc at 2.24 Å", "N2": "6 Sc (3 at 2.18 and 3 at 2.30 Å)"}, "shortest_distances_of_other_pairs_Å": {"Si–Si": 3.2}, "lowest_mixture_of_other_formulas": [{"formula": "ScN", "space_group": "Fm-3m", "share_of_atoms": 0.75, "formation_energy_eV_per_atom": -2.18, "structure_is_from": "the Materials Project"}, {"formula": "ScSi", "space_group": "Cmcm", "share_of_atoms": 0.25, "formation_energy_eV_per_atom": -0.87, "structure_is_from": "the Materials Project"}], "energy_above_that_mixture_meV_per_atom": 70}, "structure": {"cell": {"a": 3.2, "c": 23.791}, "sites": [["Sc", "4e", 0, 0, 0.1595], ["Sc", "4f", "1/3", "2/3", 0.0532], ["Si", "2c", "1/3", "2/3", 0.25], ["N", "2a", 0, 0, 0], ["N", "4f", "1/3", "2/3", 0.6108]], "relaxed_in": "r²SCAN", "before_relaxation": {"source": "a calculated one from the Open Quantum Materials Database", "space_group": "P6_3/mmc", "cell": {"a": 3.195, "c": 23.806}, "sites": [["Sc", "4e", 0, 0, 0.1597], ["Sc", "4f", "1/3", "2/3", 0.0532], ["Si", "2c", "1/3", "2/3", 0.25], ["N", "2a", 0, 0, 0], ["N", "4f", "1/3", "2/3", 0.6111]]}}, "notes_on_the_results": {"notes": ["No lower state came from starting with parallel spins."]}, "run_times": {"relaxation_and_ground_state": ["The learned potential PET-MAD, first guess at the structure, which DFT may not use (16 atoms): 11 s on 4 vCPUs (Intel Xeon).", "r²SCAN single point, 5 runs (16 atoms): from 9 s (49 k-points, spin-polarised) to 14 s (242 k-points, spin-polarised, light settings) on 4 vCPUs, summing to 60 s.", "r²SCAN relaxation, 2 runs (16 atoms): 16 s (675 k-points, 4 steps) and 19 s (288 k-points, 5 steps) on 4 vCPUs.", "r²SCAN single point with band energies (16 atoms, 288 k-points, bands at 106 k-points): 6 s on 16 vCPUs (AMD EPYC).", "Together these used 8.7 vCPU-minutes."]}}